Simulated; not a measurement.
{"formula": "Sr5V3O12F", "space_group": "P6_3/m", "property": "surface energy and band edges", "of": {"face": "(0 0 0 1)", "termination": "half a plane of Sr, with 3 O at 0.51 Å beneath it as cut"}, "method": {"name": "r²SCAN on a slab, with HSE06 for the band edges that are marked so", "program": "dft", "known_error": "In our tests on ten faces, ionisation energies were on average 0.4 eV off in HSE06 and 0.8 in r²SCAN, and up to 1.1 and 1.7 too low (MgO), and seven faces' affinities 0.3 and 0.4 eV off on average, and up to 0.9 and 1.2; the surface energy is untested."}, "notes": ["The band edges are the crystal's own, and leave out the face's states in the gap.", "The cut leaves half of one plane on each side, and a face that ends in a whole plane can have very different values.", "The cut breaks 13.8 Sr–O (2.52 to 2.56 Å) bonds per nm², for the two new faces together.", "The slab is bare and stoichiometric. A learned potential (PET-OMat) chose its cut and starting positions, from which r²SCAN relaxed it, with its middle held. A reconstruction may have been missed.", "The remaining notes are on the crystal's structure and ground state.", "In our tests on thirteen oxides of pentavalent V, the gap in r²SCAN was from 13% narrower than the measured one to 30% wider, and more often wider."], "structure": {"cell": {"a": 10.008, "c": 7.43}, "sites": [["Sr", "4f", "1/3", "2/3", 0.0011], ["Sr", "6h", 0.0097, 0.2494, 0.25], ["V", "6h", 0.3991, 0.3678, 0.25], ["O", "6h", 0.1656, 0.6825, 0.25], ["O", "6h", 0.5297, 0.1268, 0.25], ["O", "12i", 0.0918, 0.3411, 0.5675], ["F", "2a", 0, 0, 0.25]], "relaxed_in": "r²SCAN", "starting_structure": "a calculated one from the Materials Project", "slab": {"atoms": 126, "thickness_A": 22.3, "surface_cell": {"a": 10.01, "b": 10.01, "gamma": 120.0}}}, "values": {"surface_energy_J_per_m2": 0.63, "ionisation_energy_eV": 6.15, "electron_affinity_eV": 1.74, "ionisation_energy_hse06_eV": 6.89, "electron_affinity_hse06_eV": 1.22, "gap_at_face_eV": 4.22, "filled_surface_states_above_valence_top_eV": 0.19, "tensile_surface_stress_averaged_over_directions_N_per_m": 0.3, "outer_atoms_move_out_from_slab_middle_A": {"Sr": -0.34}}, "ground_state": {"method": "r²SCAN", "program": "dft", "energy_above_hull_meV_per_atom": 0, "magnetic_order": "none"}, "run_times": {"this_property": ["The learned potential PET-OMat, first guess at the structure, which DFT may not use (42 atoms): 9 s on 4 vCPUs (AMD EPYC).", "The learned potential PET-OMat, screening and relaxations of candidate slabs, 4 runs: from 2.6 min (at most 128 atoms, 1 face) to 18 min (at most 200 atoms, 6 faces) on 16 vCPUs (AMD EPYC), summing to 38 min.", "r²SCAN relaxation in a fixed cell, 5 runs (cell with vacuum): from 30 s (84 atoms, 4 k-points, 5 steps) to 1.8 min (126 atoms, 4 k-points, 6 steps) on 16 vCPUs (AMD EPYC), summing to 4.6 min.", "r²SCAN single point, 7 runs (cell with vacuum): from 14 s (84 atoms, 4 k-points) to 59 s (126 atoms, 4 k-points) on 16 vCPUs (AMD EPYC), summing to 3.2 min.", "r²SCAN single point, 3 runs (42 atoms): from 25 s (16 k-points) to 49 s (20 k-points) on 4 vCPUs (AMD EPYC), summing to 1.7 min.", "r²SCAN single point with band energies, 2 runs (126 atoms, 4 k-points, cell with vacuum): 58 s (bands at 6 k-points) and 1.7 min (bands at 14 k-points) on 16 vCPUs (AMD EPYC).", "r²SCAN single point with band energies (42 atoms, 12 k-points, bands at 1 k-point): 19 s on 4 vCPUs (AMD EPYC).", "HSE06 single point with band energies (42 atoms, 12 k-points, bands at 6 k-points): 81 s on 16 vCPUs (AMD EPYC).", "HSE06 single point, 2 runs (84 atoms, cell with vacuum): 84 s (2 k-points) and 97 s (4 k-points) on 16 vCPUs (AMD EPYC).", "Together these used 14 vCPU-hours.", "These runs were for 3 cuts of its faces together."]}}